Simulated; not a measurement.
{"formula": "Ag2MgF4", "space_group": "Cmmm", "property": "Bader charges", "method": {"name": "r²SCAN, with Bader's analysis of the density", "program": "our DFT code", "known_error": "In our tests on over 100 crystals, our DFT code's and VASP's mean charges of an element differed by 0.01 e in the median, and by about 0.3 e at most, in perchlorates, where our DFT code's match a calculation with all the electrons."}, "notes": ["Sites are numbered by element in the order of the structure's list, and are given only where an element's atoms differ by 0.05 e or more.", "A Bader charge is not an oxidation state: in a salt it's usually smaller, and in an alloy it also counts how the atoms share the space.", "Our own script averages the atoms' charges, and gives any maximum of the density on a bond between two like atoms of a non-metal or metalloid to those atoms.", "The remaining notes are on the crystal's structure and ground state.", "r²SCAN puts Cu's and Ag's filled d levels too high, so such a compound's gap is typically 1 to 2 eV too narrow, and can close."], "caution": "The crystal's structure or ground state is in some doubt; see the notes after the results.", "values": {"mean_charges_e": {"Ag": 0.77, "Mg": 1.79, "F": -0.83}, "charges_of_unlike_sites_e": {"F1": -0.86, "F2": -0.81}, "mean_basin_volumes_Å3": {"Ag": 20.0, "Mg": 4.4, "F": 13.9}}, "structure": {"cell": {"a": 7.576, "b": 9.608, "c": 3.04}, "sites": [["Ag", "4e", 0.25, 0.25, 0], ["Mg", "2c", 0.5, 0, 0.5], ["F", "4g", 0.3277, 0, 0], ["F", "4j", 0, 0.2948, 0.5]], "relaxed_in": "r²SCAN", "starting_structure": "a calculated one, made by putting other elements into a structure from the Materials Project or the Crystallography Open Database and relaxing it with the learned potential PET-OMat"}, "ground_state": {"method": "r²SCAN", "program": "our DFT code", "energy_above_hull_meV_per_atom": 67, "magnetic_order": "none"}, "notes_on_the_results": {"notes": ["The basins leave out 9% of the cell, where the density is under 0.001 electrons per bohr³.", "The remaining notes are on the crystal's structure and ground state.", "Another structure of this formula, one from Alexandria in space group I4/mmm, lies 30 meV per atom below the crystal."]}, "run_times": {"this_property": ["Our DFT code, r²SCAN single point with Bader charges (7 atoms, 350 k-points): 10 s on 4 vCPUs (AMD EPYC)."]}}